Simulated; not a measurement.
{"material": "amorphous SiO₂/largely crystalline HfO₂ with an oxide layer of 75% Zr and 25% Pm", "family": "dipole layers between amorphous silica and largely crystalline hafnia", "design": {"dopant": "Zr", "codopant": "Pm", "share": 25}, "added_cations_1e14_per_cm2": {"Pm": 1.81, "Zr": 5.44}, "method": "Learned potentials made this structure. NEP89 quenched the two films, and PET-MAD relaxed them, and then, with every mass set to 25 u, melted the middle of the stack at 5000 K, held it at 3200 K for 4.5 ps, cooled it to 1400 K in 9 ps and then to 100 K, and relaxed it. r²SCAN in our DFT code at 500 eV (PAW, Γ point, dipole correction) then relaxed it for up to 12 steps, towards 0.12 eV/Å. Atoms tagged 0 stayed where the potentials put them, and those tagged 2 moved as one body. The undoped stacks' and crystalline oxides' values were calculated beforehand in our DFT code, with the same PAW files. A threshold shift is the vacuum step of a blank, which is the same stack with a layer of HfO₂, less this stack's. The learned potential is poor for open 4f shells, so it melted La in place of Pm, and only the DFT relaxation tells the two apart. There Pm is trivalent, with its 4f electrons held in the core, so their levels are left out of the gap.", "check_against_measurements": "This method missed its check: for six elements, differences between mean shifts were 0.32 V off, where 0.25 was allowed and predicting no change gives 0.44. That supports a large change's direction, and not its size. The other quantities are unchecked. No measured shift was compared for Pm. No measured shift was compared for Zr.", "limits": "There is no silicon channel, gate metal or fixed charge, and the layer was put at the interface by hand. The potentials have no explicit long-range electrostatics. PET-MAD's energies favour large dipoles more than r²SCAN's do, so it probably exaggerates differences between layers. The slab's free faces can set its gap. The melt's height is fixed by an assumed volume for each oxide, which the added thickness mostly repeats.", "note": "This is one small glass. Its step scatters from glass to glass by 0.6 to 1.2 V, depending on the layer, so only the mean of many is a prediction. A state's shares are as our DFT code divides it among the atoms, and another division would give other shares.", "caution": "Some of these results are doubtful; see the notes after them.", "zero_of_the_shifts": "The blank only adds HfO₂ to HfO₂, which should shift nothing, yet its vacuum step lies 0.26 ± 0.05 V from that of the stack with no layer, for an unknown cause. So the zero of these shifts is unsure by about that much, and those from the blank were mostly more negative than the measured ones. This layer's mean shift is negative from the blank and positive from the stack with no layer, so the calculation doesn't show which way it moves a threshold.", "threshold_shift_of_all_cells_V": {"mean": -0.224, "standard_error": 0.069, "cells": 126, "mean_from_the_stack_with_no_layer": 0.037}, "r2SCAN": {"vacuum_step_hafnia_less_silica_eV": -1.815, "slab_gap_eV": 4.123, "highest_filled_state_shares": {"O": 0.95, "Si": 0.03, "Hf": 0.0, "Zr": 0.01, "Pm": 0.01}, "lowest_empty_state_shares": {"O": 0.39, "Si": 0.0, "Hf": 0.61, "Zr": 0.0, "Pm": 0.0}, "threshold_shift_V": 0.52, "largest_force_left_eV_per_angstrom": 0.768, "dopants": {"Pm": {"effective_coordination_number": 5.49, "oxygen_bond_angstrom": 2.373, "share_of_its_oxygens_on_Si": 0.42, "share_of_its_oxygens_on_Hf": 0.42}, "Zr": {"effective_coordination_number": 5.13, "oxygen_bond_angstrom": 2.079, "share_of_its_oxygens_on_Si": 0.28, "share_of_its_oxygens_on_Hf": 0.6}}, "Si_O_Si_bridges": 44, "oxygens_on_one_Si": 9, "O_O_bonds": 0}, "structure_from_the_learned_potentials": {"cell_angstrom": [10.5, 10.5, 29.0], "elements": "O O Si O O O O Si O O O Si O O O Si O Si Si O O O O O O O Si O Si Si O O O Si O O Si O Si O Si O O O O Si O O Si O Si O O O O Si O O Si O O Si Si O O Si Si O Si Si O O O O Hf O O O O O O O O O Hf Hf O Hf Hf O O Hf O Hf O O O Hf O Hf Hf O O O O O O Hf Hf O O O Hf Hf O O Hf O Hf O O Hf O O O Hf O O O O Hf Hf O Hf O O O Hf O O O O Hf Hf O Zr O O O O O O Zr O O Zr O O O Zr O Pm O Zr Zr O Pm", "tags": "10001001100001100100101100100110101011111001100111110011100001001111001122121112221222121112211211212121222122111212121122221221111222112111212111111111111111111111111", "positions_angstrom": [[6.456, 9.219, 9.839], [10.329, 9.98, 5.393], [3.38, 1.358, 6.096], [6.757, 5.049, 8.29], [0.652, 9.373, 9.963], [6.169, 8.656, 5.593], [4.841, 9.188, 7.775], [3.614, 9.204, 11.847], [8.813, 6.434, 12.485], [3.032, 5.545, 5.168], [8.821, 7.913, 5.469], [7.364, 7.682, 6.136], [7.902, 3.769, 6.321], [8.302, 7.396, 10.146], [1.843, 3.252, 15.558], [0.332, 0.782, 6.212], [10.494, 8.426, 7.501], [4.079, 2.115, 9.132], [10.331, 9.633, 8.591], [9.469, 2.91, 8.317], [9.114, 4.914, 10.247], [4.723, 3.605, 8.917], [5.604, 5.11, 10.868], [5.177, 0.879, 9.474], [10.488, 4.592, 6.613], [1.016, 7.548, 5.202], [10.069, 3.759, 9.598], [3.54, 8.05, 5.83], [9.413, 3.357, 6.757], [5.904, 8.637, 13.856], [10.497, 2.773, 10.756], [0.295, 0.471, 7.815], [2.974, 2.053, 10.317], [10.304, 8.426, 5.871], [2.8, 3.191, 12.948], [1.853, 0.997, 5.776], [0.682, 8.443, 11.308], [5.618, 10.172, 14.337], [3.054, 1.757, 11.964], [0.301, 6.924, 10.829], [0.02, 2.026, 12.198], [9.912, 2.078, 5.889], [6.963, 6.157, 5.833], [7.022, 3.019, 10.127], [0.874, 4.587, 9.074], [3.625, 4.202, 5.934], [1.872, 6.428, 7.334], [2.144, 8.506, 12.006], [7.744, 8.509, 9.158], [3.881, 9.174, 10.233], [6.102, 4.234, 9.577], [9.991, 8.824, 12.376], [3.558, 1.579, 7.703], [3.666, 2.724, 5.245], [4.806, 2.303, 12.031], [5.025, 9.753, 9.273], [3.624, 0.23, 12.349], [4.324, 0.111, 5.629], [2.386, 6.914, 5.85], [5.187, 4.408, 6.302], [7.48, 7.823, 7.736], [9.01, 7.867, 13.296], [4.714, 9.126, 6.174], [2.556, 3.998, 7.158], [6.591, 4.433, 16.174], [9.271, 6.361, 10.917], [1.623, 3.741, 14.009], [9.123, 1.268, 12.352], [6.7, 4.818, 6.679], [1.29, 4.928, 7.569], [7.523, 8.557, 13.44], [8.766, 9.762, 9.007], [6.386, 5.77, 23.768], [1.136, 8.524, 22.007], [2.655, 3.11, 17.546], [1.128, 5.796, 21.816], [10.021, 9.882, 20.079], [4.464, 4.95, 14.274], [8.129, 7.512, 18.125], [4.64, 8.525, 21.995], [4.639, 0.55, 21.81], [6.386, 0.519, 23.763], [9.696, 9.992, 16.504], [2.884, 5.771, 23.762], [9.889, 9.643, 22.305], [8.134, 1.806, 23.4], [8.209, 4.562, 18.315], [8.135, 7.055, 23.397], [1.206, 0.66, 19.631], [3.03, 1.939, 19.248], [8.486, 1.968, 15.264], [4.636, 1.808, 23.394], [4.635, 3.274, 22.005], [4.53, 0.622, 19.731], [8.1, 10.015, 18.456], [9.886, 8.208, 23.832], [2.78, 7.128, 19.334], [8.066, 0.938, 19.807], [6.384, 8.211, 23.819], [4.604, 5.836, 19.581], [4.636, 7.06, 23.389], [9.636, 4.846, 15.742], [6.384, 2.96, 23.829], [6.336, 7.083, 19.92], [1.132, 3.271, 22.004], [9.883, 5.766, 23.768], [8.142, 8.52, 22.007], [9.884, 8.732, 18.311], [9.881, 4.39, 22.297], [9.883, 2.958, 23.825], [6.22, 4.561, 19.915], [1.117, 4.543, 18.126], [8.173, 6.098, 19.641], [2.882, 4.392, 22.297], [10.038, 7.127, 19.703], [2.889, 8.21, 23.818], [2.789, 8.107, 17.506], [9.889, 0.518, 23.776], [9.911, 3.364, 18.563], [2.919, 4.733, 20.21], [2.883, 2.96, 23.824], [2.889, 9.643, 22.293], [8.142, 0.544, 21.819], [4.637, 5.795, 21.812], [9.934, 4.63, 20.18], [1.134, 1.807, 23.396], [2.89, 0.519, 23.761], [3.017, 9.424, 15.934], [1.33, 9.752, 18.139], [6.311, 9.88, 20.174], [6.459, 3.394, 18.066], [6.386, 4.392, 22.299], [8.132, 3.267, 22.005], [1.133, 7.057, 23.396], [4.438, 4.324, 17.84], [9.899, 1.945, 19.992], [8.133, 5.795, 21.815], [1.215, 5.889, 19.701], [2.864, 6.502, 16.229], [2.857, 10.059, 20.27], [1.131, 0.548, 21.815], [0.746, 7.437, 17.302], [6.392, 9.643, 22.294], [6.378, 8.592, 18.492], [6.02, 1.636, 16.861], [5.148, 4.163, 12.604], [8.304, 2.093, 17.994], [1.426, 1.21, 12.256], [0.842, 1.94, 17.848], [4.52, 9.764, 18.183], [4.84, 8.418, 12.6], [0.183, 3.103, 13.462], [4.838, 5.908, 15.915], [4.9, 7.136, 17.806], [5.616, 7.452, 14.933], [8.087, 3.821, 14.926], [6.549, 9.499, 16.604], [6.988, 3.667, 13.226], [1.46, 5.343, 14.025], [7.922, 0.52, 16.554], [9.836, 7.534, 14.647], [7.022, 1.369, 11.558], [3.328, 1.493, 16.563], [0.535, 6.218, 15.567], [4.768, 0.08, 16.177], [6.239, 1.901, 19.579], [1.213, 0.489, 15.888]]}, "structure_after_r2SCAN": {"cell_angstrom": [10.5, 10.5, 29.0], "elements": "O O Si O O O O Si O O O Si O O O Si O Si Si O O O O O O O Si O Si Si O O O Si O O Si O Si O Si O O O O Si O O Si O Si O O O O Si O O Si O O Si Si O O Si Si O Si Si O O O O Hf O O O O O O O O O Hf Hf O Hf Hf O O Hf O Hf O O O Hf O Hf Hf O O O O O O Hf Hf O O O Hf Hf O O Hf O Hf O O Hf O O O Hf O O O O Hf Hf O Hf O O O Hf O O O O Hf Hf O Zr O O O O O O Zr O O Zr O O O Zr O Pm O Zr Zr O Pm", "tags": "10001001100001100100101100100110101011111001100111110011100001001111001122121112221222121112211211212121222122111212121122221221111222112111212111111111111111111111111", "positions_angstrom": [[6.419, 9.115, 9.833], [10.329, 9.98, 5.393], [3.38, 1.358, 6.096], [6.757, 5.049, 8.29], [0.725, 9.357, 9.916], [6.169, 8.656, 5.593], [4.841, 9.188, 7.775], [3.566, 9.38, 11.689], [8.863, 6.413, 12.548], [3.032, 5.545, 5.168], [8.821, 7.913, 5.469], [7.364, 7.682, 6.136], [7.902, 3.769, 6.321], [8.283, 7.274, 10.148], [1.879, 4.122, 14.953], [0.332, 0.782, 6.212], [10.494, 8.426, 7.501], [4.119, 2.104, 9.115], [10.331, 9.633, 8.591], [9.469, 2.91, 8.317], [9.204, 4.778, 10.411], [4.723, 3.605, 8.917], [5.43, 5.383, 10.644], [5.237, 0.918, 9.474], [10.488, 4.592, 6.613], [1.016, 7.548, 5.202], [10.129, 3.699, 9.59], [3.54, 8.05, 5.83], [9.413, 3.357, 6.757], [6.066, 9.089, 13.435], [10.692, 2.589, 10.592], [0.295, 0.471, 7.815], [3.007, 2.107, 10.31], [10.304, 8.426, 5.871], [2.628, 3.9, 12.322], [1.853, 0.997, 5.776], [0.762, 8.39, 11.221], [5.989, 10.745, 13.608], [3.053, 2.015, 11.954], [0.315, 6.88, 10.778], [0.029, 2.312, 12.187], [9.912, 2.078, 5.889], [6.963, 6.157, 5.833], [6.892, 3.165, 10.321], [0.875, 4.601, 9.074], [3.625, 4.202, 5.934], [1.872, 6.428, 7.334], [2.216, 8.489, 11.923], [7.733, 8.447, 9.189], [3.787, 9.336, 10.089], [6.05, 4.312, 9.56], [10.112, 8.81, 12.3], [3.558, 1.579, 7.703], [3.666, 2.724, 5.245], [4.62, 2.485, 12.411], [5.07, 9.796, 9.246], [3.404, 0.378, 12.229], [4.324, 0.111, 5.629], [2.386, 6.914, 5.85], [5.187, 4.408, 6.302], [7.48, 7.823, 7.736], [9.066, 7.978, 13.222], [4.714, 9.126, 6.174], [2.556, 3.998, 7.158], [6.728, 5.181, 15.562], [9.302, 6.3, 10.927], [1.518, 4.481, 13.396], [9.22, 1.475, 12.437], [6.7, 4.818, 6.679], [1.29, 4.928, 7.569], [7.627, 8.731, 13.044], [8.786, 9.676, 9.063], [6.467, 6.527, 23.046], [1.217, 9.281, 21.285], [2.777, 3.788, 16.831], [1.209, 6.554, 21.094], [10.102, 10.686, 19.356], [4.307, 5.636, 13.862], [8.24, 8.248, 17.439], [4.721, 9.283, 21.274], [4.72, 1.308, 21.089], [6.467, 1.277, 23.041], [9.808, 10.742, 15.825], [2.965, 6.529, 23.04], [9.97, 10.401, 21.583], [8.215, 2.564, 22.678], [8.212, 5.263, 17.769], [8.216, 7.813, 22.676], [1.323, 1.429, 18.898], [3.179, 2.643, 18.488], [8.238, 2.701, 14.516], [4.717, 2.566, 22.672], [4.716, 4.032, 21.283], [4.674, 1.326, 19.013], [8.183, 10.742, 17.788], [9.967, 8.966, 23.11], [2.906, 7.933, 18.777], [8.291, 1.711, 19.094], [6.465, 8.969, 23.097], [4.662, 6.566, 18.954], [4.717, 7.818, 22.667], [9.803, 5.031, 15.684], [6.465, 3.718, 23.107], [6.461, 7.804, 19.248], [1.213, 4.029, 21.282], [9.964, 6.524, 23.046], [8.223, 9.278, 21.285], [9.963, 9.47, 17.641], [9.962, 5.148, 21.576], [9.964, 3.716, 23.103], [6.209, 5.252, 19.286], [1.275, 5.348, 17.341], [8.291, 6.869, 18.98], [2.963, 5.149, 21.576], [10.076, 7.958, 19.144], [2.97, 8.968, 23.097], [2.909, 8.842, 16.918], [9.97, 1.276, 23.055], [9.992, 4.181, 17.691], [2.962, 5.483, 19.483], [2.964, 3.718, 23.103], [2.97, 10.401, 21.572], [8.222, 1.302, 21.098], [4.718, 6.553, 21.09], [10.086, 5.414, 19.386], [1.215, 2.565, 22.675], [2.971, 1.277, 23.039], [3.126, 10.092, 15.271], [1.432, 10.47, 17.436], [6.337, 10.554, 19.457], [6.534, 4.088, 17.462], [6.467, 5.15, 21.577], [8.213, 4.025, 21.283], [1.214, 7.815, 22.674], [4.546, 5.02, 17.153], [10.05, 2.735, 19.21], [8.214, 6.552, 21.094], [1.278, 6.722, 18.965], [2.904, 7.137, 15.737], [2.96, 10.82, 19.55], [1.212, 1.306, 21.094], [0.882, 8.035, 16.932], [6.473, 10.401, 21.572], [6.472, 9.293, 17.808], [6.034, 2.288, 16.269], [4.862, 4.562, 12.35], [8.403, 2.827, 17.252], [1.48, 1.677, 12.768], [0.986, 2.671, 17.114], [4.583, 10.468, 17.446], [4.899, 8.72, 12.348], [0.027, 3.785, 13.012], [4.916, 6.51, 15.481], [4.945, 7.844, 17.229], [5.722, 8.112, 14.673], [8.207, 4.628, 14.295], [6.653, 10.227, 15.939], [6.772, 4.13, 12.912], [1.245, 6.07, 13.459], [8.02, 1.233, 15.876], [9.688, 7.692, 14.678], [6.996, 1.918, 12.148], [3.415, 2.219, 15.727], [0.76, 6.497, 15.387], [4.868, 0.767, 15.457], [6.403, 2.606, 18.939], [1.385, 1.125, 15.236]]}, "notes_on_the_results": {"known_limit": "Where our DFT code holds a lanthanide's 4f shell in the core, it uses pslibrary's PAW files with an added f projector. That projector was set by agreement with VASP, so a repeat in VASP isn't wholly independent. "}, "run_times": ["melt and quench of 2 cells with the learned potential PET-MAD, 64 runs (167 atoms): 2,367 to 5,759 s each on 4 vCPUs (AMD EPYC, Intel Xeon).", "r²SCAN relaxation in our DFT code, 127 runs (167 atoms): 127 to 958 s each on 16 vCPUs (AMD EPYC, Intel Xeon).", "HSE06 single point in our DFT code, 4 runs (167 atoms): 510 to 1,216 s each on 16 vCPUs (AMD EPYC, Intel Xeon)."]}